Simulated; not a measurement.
{"formula": "SrAl2O4", "space_group": "P2_1", "property": "vacancy", "of": {"defect": "Sr vacancy", "site": ["Sr", "2a", 0.2516, 0.9929, 0.4898], "charge": 0}, "method": {"name": "r²SCAN supercell, relaxed in a fixed cell", "program": "dft", "known_error": "In 25 pure metals the vacancy's energy was 0.3 eV from the measured one on average and up to 1.1 eV off, and five vacancies other than O's in compounds with a gap were 0.2 to 1.1 eV too low; no alloy or metallic compound was checked, and of magnetic compounds only two oxides, whose O vacancies were 0.3 and 0.9 eV too high."}, "notes": ["It is in a supercell of 84 atoms that repeats every 10.2 Å.", "In the compound the chemical potential of Sr is at most its element's, and wherever it is lower, the vacancy costs less by as much.", "Only the neutral defect was calculated, though in a crystal with a gap a charged one may cost less.", "An element's sites are numbered in the order in which the structure lists them.", "The remaining notes are on the crystal's structure and ground state.", "The gap in r²SCAN is typically 20 to 30% too narrow, by our tests."], "caution": "Some of these results are doubtful; see the notes after them.", "values": {"formation_energy_with_its_atom_put_in_its_element_eV": 10.75, "the_same_with_no_atom_moved_eV": 11.55, "element_as": "fcc Sr (space group Fm-3m, ferromagnetic in r²SCAN, unlike the real metal; the moments lower that metal by about 8 meV per Sr atom)", "change_of_net_moment_muB": 2.0}, "structure": {"cell": {"a": 5.164, "b": 8.808, "c": 8.445, "beta": 93.5}, "sites": [["Sr", "2a", 0.199, 0, 0.0303], ["Sr", "2a", 0.2516, 0.9929, 0.4898], ["Al", "2a", 0.2, 0.323, 0.32], ["Al", "2a", 0.2222, 0.3247, 0.7082], ["Al", "2a", 0.2713, 0.6547, 0.2], ["Al", "2a", 0.2883, 0.662, 0.8099], ["O", "2a", 0.0623, 0.1985, 0.8287], ["O", "2a", 0.0979, 0.8276, 0.7941], ["O", "2a", 0.1016, 0.5093, 0.7322], ["O", "2a", 0.1181, 0.275, 0.5131], ["O", "2a", 0.3439, 0.5027, 0.3282], ["O", "2a", 0.3541, 0.6064, 0.0082], ["O", "2a", 0.4083, 0.1769, 0.2687], ["O", "2a", 0.4369, 0.8218, 0.2639]], "relaxed_in": "r²SCAN", "starting_structure": "a measured one from the Crystallography Open Database"}, "ground_state": {"method": "r²SCAN", "program": "dft", "energy_above_hull_meV_per_atom": 0, "magnetic_order": "none"}, "notes_on_the_results": {"notes": ["Of the sites that DFT relaxed, the cheapest is Sr2.", "Relaxing moves the nearest atoms: 6 O by 0.16 to 0.31 Å outwards.", "The crystal's gap in r²SCAN is 4.92 eV, and the vacancy leaves 2.0 empty states about 0.2 eV above the valence band. Its filled levels lie up to about 0.1 eV above the valence band.", "Many real oxides, nitrides and halides trap a hole on one or two anions beside a cation's vacancy, and a functional without exact exchange tends to spread it. So such a vacancy's empty levels may lie much deeper in the gap, and nothing here shows that it is a shallow acceptor.", "A learned potential (PET-OMat) gave DFT its first guesses, and found no other low minimum by pushing the atoms around this vacancy. From the undistorted crystal, DFT reached the same energy. Eight further starting structures for DFT had a new bond between two of the vacancy's anions. Those gave no clearly lower form. Also relaxed: Sr1 from its first guess, 0.08 eV higher (its largest move is O's 0.41 Å and its shortest new contact is O–Sr at 3.13 Å); Sr1 from a starting structure with bonded anions, 0.83 eV higher (its largest move is O's 2.87 Å, its shortest new contact is O–O at 1.55 Å and its highest filled level lies about 0.3 eV above the valence band); Sr1 from a starting structure with bonded anions, 1.00 eV higher (its largest move is O's 1.50 Å, its shortest new contact is O–O at 1.51 Å and its highest filled level lies about 0.3 eV above the valence band); Sr2 from a starting structure with bonded anions, 1.12 eV higher; Sr2 from a starting structure with bonded anions, 1.33 eV higher; Sr1 from a starting structure with bonded anions, 1.61 eV higher; Sr2 from a starting structure with bonded anions, 2.02 eV higher; Sr1 from a starting structure with bonded anions, 2.50 eV higher."]}, "run_times": {"this_property": ["The learned potential PET-OMat, relaxations of a supercell with a vacancy (83 atoms, 2 defect positions): 76 s on 16 vCPUs (Intel Xeon).", "r²SCAN relaxation in a fixed cell, 18 runs (8 k-points): from 33 s (84 atoms, 5 steps) to 2.3 min (83 atoms, spin-polarised, 9 steps) on 16 vCPUs (AMD EPYC), summing to 24 min.", "r²SCAN single point, 38 runs: from 15 s (28 atoms, 54 k-points) to 2.6 min (83 atoms, 18 k-points, spin-polarised) on 16 vCPUs, summing to 38 min.", "r²SCAN single point (28 atoms, 24 k-points): 15 s on 4 vCPUs (AMD EPYC).", "Together these used 17 vCPU-hours.", "Its runs, timed or not, include those on the perfect crystal, but not any shared ones behind its element's energy."]}}